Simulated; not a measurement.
{"formula": "Pb5(PO4)3I", "space_group": "P6_3/m", "property": "spin–orbit splittings at the band edges", "method": {"name": "r²SCAN with spin–orbit coupling", "program": "dft", "known_error": "In our tests on 11 semiconductors with no atom heavier than tellurium, r²SCAN's split-off energies were typically 5% under the measured ones (in Carrier and Wei, arXiv:cond-mat/0403409), while its gaps are usually too narrow, and its spin splittings have had only one test against measurement (Sakano et al., arXiv:1205.3005)."}, "notes": ["The bands, and so the gap, were made self-consistent with spin–orbit coupling, with no atom moved.", "The crystal has an inversion, which with time reversal keeps every level twofold, so no band's spins are split.", "The remaining notes are on the crystal's structure and ground state.", "The gap in r²SCAN is typically 20 to 30% too narrow, by our tests.", "With spin–orbit coupling a gap in r²SCAN is usually too narrow, so it needn't be nearer the real one than the gap without."], "caution": "The crystal's structure or ground state is in some doubt; see the notes after the results.", "values": {"r²SCAN_gap_without_the_coupling_eV": 2.65, "r²SCAN_gap_with_the_coupling_eV": 2.16, "valence_top_at": "M", "conduction_bottom_at": "Γ", "valence_spin_splitting_meV": 0, "valence_spin_splitting_coefficient_α_eV_Å": 0, "conduction_spin_splitting_meV": 0, "conduction_spin_splitting_coefficient_α_eV_Å": 0}, "structure": {"cell": {"a": 10.301, "c": 7.357}, "sites": [["Pb", "4f", "1/3", "2/3", 0.0069], ["Pb", "6h", 0.2766, 0.0157, 0.25], ["P", "6h", 0.4186, 0.3746, 0.25], ["O", "6h", 0.1236, 0.6345, 0.25], ["O", "6h", 0.5411, 0.1367, 0.25], ["O", "12i", 0.0967, 0.3692, 0.5801], ["I", "2b", 0, 0, 0]], "relaxed_in": "r²SCAN", "starting_structure": "a calculated one from the Materials Project"}, "ground_state": {"method": "r²SCAN", "program": "dft", "energy_above_hull_meV_per_atom": 19, "magnetic_order": "none"}, "notes_on_the_results": {"notes": ["Without the coupling, neither edge is a threefold level that lies clear of the other bands, so no split-off energy is given.", "The remaining notes are on the crystal's structure and ground state.", "The ground state's band edges weren't searched for again with spin–orbit coupling, so its gap with that may be too wide."]}, "run_times": {"this_property": ["r²SCAN+SOC single point with band energies (42 atoms, 3×3×3 k-mesh, with a search for the band edges over many further k-points): 38 s on 16 vCPUs (AMD EPYC)."]}}